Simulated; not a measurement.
{"formula": "Fr2PoS2", "space_group": "Cmc2_1", "property": "electric field gradients and quadrupole couplings", "method": {"name": "r²SCAN+rVV10", "program": "dft", "known_error": "In our tests on 74 crystals, 83 quadrupole couplings of various elements lay typically 10% from the measured ones, and within 25% four times in five, though small ones can be far off."}, "notes": ["The gradients are for atoms at rest. Vzz is the tensor's principal value of largest size. A coupling is the size of eQVzz/h, for the isotope's tabulated quadrupole moment Q (Stone, IAEA, INDC(NDS)-0833, 2021). A site's number counts its element's sites in the structure's order.", "Spin–orbit coupling is left out, which can move the gradients at and beside Po. In our tests it moved some heavy elements' by next to nothing, and Bi's in Bi₂Se₃ by over half.", "We haven't compared a gradient at Fr1, Fr2 and Po with measurement, so the known error doesn't cover it.", "The remaining notes are on the crystal's structure and ground state.", "Nearly all the compounds of Fr and Po from which the hull is built are copies of like elements' compounds, so a missing competing phase is likelier than usual.", "Without spin–orbit coupling, the gap in r²SCAN+rVV10 of a compound of Pb, Bi or Po can be far wider than the real one, as it is in PbTe and Bi₂Te₃.", "With spin–orbit coupling a gap in r²SCAN+rVV10 is usually too narrow, so it needn't be nearer the real one than the gap without."], "values": {"sites": {"Fr1": {"Vzz_1e21_V_per_m2": -12.7, "asymmetry": 0.13}, "Fr2": {"Vzz_1e21_V_per_m2": 12.9, "asymmetry": 0.39}, "Po": {"Vzz_1e21_V_per_m2": -227, "asymmetry": 0.13}, "S": {"Vzz_1e21_V_per_m2": 19.1, "asymmetry": 0.09, "Vzz_axis": "towards a neighbouring Po", "isotope": "33S", "quadrupole_coupling_size_MHz": 32.1, "highest_NQR_line_MHz": 16.1}}}, "structure": {"cell": {"a": 7.719, "b": 11.84, "c": 8.074}, "sites": [["Fr", "4a", 0, 0.0691, 0], ["Fr", "4a", 0, 0.4054, 0.1837], ["Po", "4a", 0, 0.2718, 0.6353], ["S", "8b", 0.2463, 0.3269, 0.8306]], "relaxed_in": "r²SCAN+rVV10", "starting_structure": "a guess, made by putting other elements into another crystal's structure, with its cell estimated from like compounds, by learned potentials and a fit to DFT's volumes"}, "ground_state": {"method": "r²SCAN+rVV10", "program": "dft", "energy_above_hull_meV_per_atom": 0, "magnetic_order": "none"}, "notes_on_the_results": {"notes": ["Among the atoms of S, Vzz lies along 4 different directions.", "By Löwdin's projections, S's p orbital along the axis of Vzz holds 1.27 electrons, and the two across it 1.84 each on average. These counts move charge from anions to cations, so they compare only between sites with like neighbours, and to about 0.03 electron. In our tests such counts followed large changes of a gradient, but not always those of about 10%."]}, "run_times": {"this_property": ["r²SCAN+rVV10 single point with electric field gradients (10 atoms, 128 k-points): 74 s on 4 vCPUs (Intel Xeon).", "r²SCAN+rVV10 single point (10 atoms, 128 k-points): 98 s on 4 vCPUs (Intel Xeon).", "Together these used 11 vCPU-minutes."]}}